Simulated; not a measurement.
{"formula": "Ge2As2Se5", "space_group": "P-3m1", "property": "point defect", "of": {"defect": "As vacancy"}, "method": {"name": "HSE06 supercell at one k-point, with the atoms held where r²SCAN+rVV10 left them after a search in PBEsol, and corrected for its size", "program": "VASP 6.6.1, with our DFT code for the band gap and the permittivities, and pydefect 0.10.1 for the correction"}, "notes": ["At a charge of −1 or above, the vacancy's holes can bond the anions around it in many ways. So further starting structures brought those anions together, or moved one towards the empty site. The most promising new structures, if any, were also relaxed in r²SCAN+rVV10, and count where it finds them clearly lower. A still lower one isn't ruled out.", "A shallow level's depth isn't the hybrid's own, since the model takes its mass and permittivity from the study in r²SCAN."], "caution": "Some of these results are doubtful; see the notes after them.", "values": {"host_band_gap_eV": 0.74, "stable_charges": [0, -1, -2, -3], "transition_levels": [{"charges": "0/-1", "above_valence_band_eV": 0.0, "below_conduction_band_eV": 0.74, "kind": "shallow acceptor"}, {"charges": "-1/-2", "above_valence_band_eV": 0.0, "below_conduction_band_eV": 0.74, "kind": "shallow acceptor"}, {"charges": "-2/-3", "above_valence_band_eV": 0.0, "below_conduction_band_eV": 0.74, "kind": "shallow acceptor"}]}, "structure": {"cell": {"a": 3.849, "c": 15.819}, "sites": [["Ge", "2d", "1/3", "2/3", 0.1059], ["As", "2c", 0, 0, 0.3195], ["Se", "1a", 0, 0, 0], ["Se", "2d", "1/3", "2/3", 0.408], ["Se", "2d", "1/3", "2/3", 0.7919]], "relaxed_in": "r²SCAN+rVV10", "starting_structure": "a calculated one from the Alexandria database"}, "ground_state": {"method": "r²SCAN+rVV10", "program": "our DFT code", "energy_above_hull_meV_per_atom": 98, "magnetic_order": "none"}, "notes_on_the_results": {"notes": ["By its imaginary polar vibration the perfect crystal would distort at 0 K, and these numbers are for the undistorted form.", "Charges from +1 to −3 were calculated, in a supercell of 63 atoms whose images lie 10.2 Å apart. There, at one mean-value k-point, away from Γ, VASP relaxed 24 defect structures with PBEsol, and then, with r²SCAN+rVV10, the best at each charge that the defect held. A relaxation stops, often at its first step in the second functional, once it is predicted to gain under 4 meV more in the first or 8 meV in the second, and that gain is counted. One that runs out of steps may have up to 50 meV left. The size correction (after Kumagai and Oba) uses a static permittivity taken as 37 to over 200 by axis. In our DFT code's perturbation theory with r²SCAN a polar vibration is imaginary, at 81i cm⁻¹, so the crystal has no static permittivity of its own, and that vibration is taken as real and very soft.", "VASP then ran HSE06 on two of the defect's structures and on the perfect cell, with the atoms held. Those are the states that were stable in r²SCAN or might become so, and the hybrid hasn't tested any other charge. The valence-band top is the perfect cell's highest level, moved by r²SCAN's step from its k-point to the true top, and the gap of 0.7 eV is HSE06's by our DFT code.", "As the Fermi level rises through the gap, the defect's charge goes from 0 to −1, then −2, then −3. (0/−1) is shallow: no deeper state of its hole was found, and a hydrogen-like model with a calculated band mass of 0.26 free-electron masses binds it by under 0.01 eV. (−1/−2) is shallow: no deeper state of its hole was found, and a hydrogen-like model with a calculated band mass of 0.26 free-electron masses binds it by under 0.01 eV. (−2/−3) is shallow: no deeper state of its hole was found, and a hydrogen-like model with a calculated band mass of 0.26 free-electron masses binds it by under 0.01 eV. No positive state was found to be stable in the gap.", "Counting from the valence-band top, the study from r²SCAN+rVV10's energies, in the same gap, has (0/−1) shallow, under 0.01 eV from the valence-band top by a hydrogen-like model; (−1/−2) shallow, under 0.01 eV from the valence-band top by a hydrogen-like model; (−2/−3) shallow, under 0.01 eV from the valence-band top by a hydrogen-like model.", "At a charge of −3, its 6 nearest Se (at first 2.63 to 2.84 Å away) move about 0.05 Å outwards.", "In HSE06 some of the charge is in a band at a charge of −2, so that state is left out.", "These further numbers aren't settled. A state at a charge of −2 isn't counted, since some of the charge is in a band. If it is counted, then by HSE06's own states, at −2 and −3, (−2/−3) lies 0.25 eV inside the valence band. The energy of so spread a hole depends on the cell. At its one k-point, the perfect crystal's highest filled level lies 0.13 eV below the valence-band top, and the hole gains up to 0.09 eV by exchange with itself.", "The remaining notes are on the crystal's structure and ground state.", "At its size, the gap in r²SCAN+rVV10 is typically 20 to 40% too narrow, by our tests, and can be under half the real one."], "on_the_method": {"known_error": "This sort of defect wasn't checked systematically, but donors' levels deeper than 0.1 eV were 0.3 eV from measured ones on average, and anion vacancies' 0.5 eV."}}, "run_times": {"this_property": ["Our DFT code, r²SCAN single point, 2 runs (9 atoms): 6 s (72 k-points) and 9 s (225 k-points) on 4 vCPUs (AMD EPYC).", "Our DFT code, r²SCAN single point with band energies, 4 runs (9 atoms, 144 k-points): from 9 s (bands at 30 k-points) to 15 s (bands at 97 k-points) on 4 vCPUs (AMD EPYC), summing to 47 s.", "Our DFT code, HSE06 single point with band energies (9 atoms, 98 k-points, bands at 6 k-points): 1.8 min on 16 vCPUs (AMD EPYC).", "Our DFT code, r²SCAN single point with band energies (9 atoms, 144 k-points, bands at 4 k-points): 8 s on 4 vCPUs (AMD EPYC).", "Our DFT code, r²SCAN DFPT Γ-point phonons, permittivity and Born charges with their ground state (9 atoms, 225 k-points, 900-point k-mesh for the density and further k-points of its own for the field's response): 2.1 min on 16 vCPUs (AMD EPYC).", "pydefect, finite-size charge corrections, 29 runs: 2 to 4 s each on 4 vCPUs (AMD EPYC), summing to 80 s.", "Its runs, timed or not, include those on the perfect crystal, and the semilocal search for the defect's structures."]}}